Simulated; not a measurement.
{"formula": "Tl2PuCl6", "space_group": "P2_1/c", "property": "magnetic ordering temperature, exchange couplings and magnons", "method": {"name": "r²SCAN+U (U = 1 eV on Pu) fit to collinear orders' energies, with a classical Monte Carlo", "program": "The DFT code and UppASD 6.0.2", "known_error": "Our tests had too few crystals with such spins to give its error."}, "notes": ["These values belong to the calculated collinear order, which may well not be the real one, and another order would have others.", "The couplings are from the energies of collinear orders, with the relaxed crystal held. 13 runs were made, in cells of up to 36 atoms. The k-meshes have 12 to 24 points.", "The Curie–Weiss temperature is much rougher than an ordering temperature, and can have the wrong sign where couplings compete.", "With the same couplings, quantum spins S would have mean-field and Curie–Weiss temperatures (S + 1)/S times as large as these classical ones.", "With a U the couplings and magnons may still be too strong. Classical spins order too low, which can hide that in the temperature.", "The remaining notes are on the crystal's structure and ground state.", "r²SCAN+U can choose the wrong magnetic order, or give one to a crystal that really has none."], "caution": "Some of these results are doubtful; see the notes after them.", "structure": {"cell": {"a": 7.048, "b": 8.277, "c": 11.923, "beta": 123.02}, "sites": [["Tl", "4e", 0.2744, 0.087, 0.7412], ["Pu", "2a", 0, 0, 0], ["Cl", "4e", 0.157, 0.0371, 0.2528], ["Cl", "4e", 0.2118, 0.7253, 0.0447], ["Cl", "4e", 0.3486, 0.1654, 0.0415]], "relaxed_in": "r²SCAN+U (U = 1 eV on Pu)", "starting_structure": "a guess, made by putting other elements into another crystal's structure, and relaxing or resizing it with learned potentials"}, "values": {"curie_temperature_K": null}, "ground_state": {"method": "r²SCAN+U", "program": "dft", "energy_above_hull_meV_per_atom": 0, "magnetic_order": "ferromagnetic", "kind_of_order_is_decided_in_this_method": false}, "notes_on_the_results": {"notes": ["Because of the f moments of Pu, none of the figures below is given as a value.", "They are fitted to E = −Σ J e·e over pairs of unit vectors, so a positive J favours parallel spins. There are 4 couplings, out to 8.3 Å, which take in those of longer bonds. The fit misses the energies by 0.00 meV per spin, where those energies span 0.45 meV per spin. The spins are Pu 4.0 μB, by the orders' net moments. Spin–orbit coupling is left out, and the functional describes the f moments of Pu badly, so what follows may be far from the truth.", "The chief couplings in meV, each with the first atom's number of such neighbours: Pu–Pu +0.03 (2 at 7.05 Å), +0.06 (4 at 7.26 Å), +0.05 (4 at 7.52 Å), 0.00 (2 at 8.28 Å).", "All of one atom's couplings add up to: Pu +0.50 meV.", "In the model this order is stable against every small turn, so no spiral, canting or other order lies lower.", "In a classical Monte Carlo (UppASD) it orders at 1.5 K, against 1.9 K in mean field. The Curie–Weiss temperature is +1.9 K for these classical spins.", "Magnons, by UppASD's linear spin-wave theory without anisotropy: their band is 0.45 meV wide, and the stiffness D of ħω = Dq² is 2.2 meV Å², the geometric mean of three principal values that run from 1.8 to 2.8. That is an exchange stiffness A of 0.01 pJ/m.", "The remaining notes are on the crystal's structure and ground state.", "The ground state's moments on plutonium are the spins alone, without the orbital moments that spin–orbit coupling brings. The real moments on plutonium, and their order, may be quite different, or they may vanish.", "The magnetic order is undecided, since the lowest states are too close to rank with confidence. The spins lie 7.0 Å or more apart and hardly couple, so they would be paramagnetic at all but the lowest temperatures.", "The gap depends on the order: in r²SCAN+U and on the same k-points, another state, with opposed spins and no net moment, has a gap that is 0.06 eV wider."]}, "run_times": {"this_property": ["r²SCAN+U single point, 13 runs (spin-polarised): from 25 s to 2.9 min (both of those: 36 atoms, 12 k-points) on 16 vCPUs, summing to 18 min.", "UppASD, classical Heisenberg Monte Carlo temperature scan with the model's ground state and spin waves (2 spins and 12 couplings per cell, supercells of some thousands of spins): 23 s on 16 vCPUs (AMD EPYC).", "Together these used 4.9 vCPU-hours."]}}